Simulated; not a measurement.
{"formula": "C12H12CuN2O2S", "space_group": "P-1", "property": "Bader charges", "method": {"name": "r²SCAN+rVV10, with Bader's analysis of the density", "program": "our DFT code", "known_error": "In our tests on over 100 crystals, our DFT code's and VASP's mean charges of an element differed by 0.01 e in the median, and by about 0.3 e at most, in perchlorates, where our DFT code's match a calculation with all the electrons."}, "notes": ["Sites are numbered by element in the order of the structure's list, and are given only where an element's atoms differ by 0.05 e or more.", "A Bader charge is not an oxidation state: in a salt it's usually smaller, and in an alloy it also counts how the atoms share the space.", "Our own script averages the atoms' charges, and gives any maximum of the density on a bond between two like atoms of a non-metal or metalloid to those atoms.", "The remaining notes are on the crystal's structure and ground state.", "r²SCAN binds monovalent Cu in oxides too weakly against divalent Cu and the metal, by about 0.1 eV for each Cu atom in our test against measurement. So it makes Cu₂O unstable against CuO and Cu, though the real one is stable.", "Without a U, the gap in r²SCAN+rVV10 of a compound with moments on an open d shell can be several times too narrow.", "r²SCAN+rVV10 can choose the wrong magnetic order, or give one to a crystal that really has none."], "structure": {"cell": {"a": 7.216, "b": 7.85, "c": 11.735, "alpha": 76.93, "beta": 71.49, "gamma": 80.91}, "sites": [["N", "2i", 0.1193, 0.0856, 0.2071], ["N", "2i", 0.2484, 0.7597, 0.6609], ["H", "2i", 0.0532, 0.4427, 0.8], ["H", "2i", 0.0605, 0.4602, 0.5981], ["H", "2i", 0.1316, 0.579, 0.9804], ["H", "2i", 0.2131, 0.3221, 0.2004], ["H", "2i", 0.2226, 0.3166, 0.5033], ["H", "2i", 0.2883, 0.3658, 0.6261], ["H", "2i", 0.3039, 0.8393, 0.8647], ["H", "2i", 0.3761, 0.8212, 0.3453], ["H", "2i", 0.3993, 0.3613, 0.9792], ["H", "2i", 0.4282, 1.046, 0.3109], ["H", "2i", 0.4033, 0.1321, 0.8629], ["H", "2i", 0.4577, 0.9073, 0.4465], ["Cu", "2i", 0.0423, 0.9213, 0.6202], ["C", "2i", 0.0211, 0.805, 0.2113], ["C", "2i", 0.0258, 0.6713, 0.1515], ["C", "2i", 0.1225, 0.9559, 0.1466], ["C", "2i", 0.1297, 0.6849, 0.0263], ["C", "2i", 0.1673, 0.3445, 0.5954], ["C", "2i", 0.2159, 0.2245, 0.1475], ["C", "2i", 0.2247, 0.9679, 0.0201], ["C", "2i", 0.2259, 0.8295, 0.9611], ["C", "2i", 0.3213, 0.2458, 0.0233], ["C", "2i", 0.3238, 0.1186, 0.9596], ["C", "2i", 0.3666, 0.9381, 0.3843], ["C", "2i", 0.3717, 0.6582, 0.6897], ["O", "2i", 0.0742, 0.1924, 0.67], ["O", "2i", 0.1723, 0.9892, 0.448], ["S", "2i", 0.46, 0.4823, 0.2701]], "relaxed_in": "r²SCAN+rVV10", "starting_structure": "a measured one from the Crystallography Open Database"}, "values": {"mean_charges_e": {"N": -1.38, "H": 0.06, "Cu": 1.2, "C": 0.25, "O": -1.15, "S": 0.18}, "charges_of_unlike_sites_e": {"N1": -1.31, "N2": -1.44, "H1": 0.08, "H2": 0.04, "H3": 0.06, "H4": 0.1, "H5": 0.09, "H6": 0.06, "H7": 0.07, "H8": 0.01, "H9": 0.1, "H10": 0.0, "H11": 0.08, "H12": 0.03, "C1": 0.54, "C2": -0.02, "C3": 0.5, "C4": -0.02, "C5": 0.42, "C6": 0.55, "C7": 0.01, "C8": -0.02, "C9": -0.01, "C10": -0.03, "C11": 0.52, "C12": 0.51}, "mean_basin_volumes_Å3": {"N": 15.6, "H": 6.6, "Cu": 11.8, "C": 9.8, "O": 13.5, "S": 33.3}}, "ground_state": {"method": "r²SCAN+rVV10", "program": "our DFT code", "energy_above_hull_meV_per_atom": 250, "magnetic_order": "antiferromagnetic"}, "notes_on_the_results": {"notes": ["The remaining notes are on the crystal's structure and ground state.", "Its volume ends 7% smaller than in the measured structure from which it began. The calculation leaves out thermal and zero-point expansion."]}, "run_times": {"this_property": ["Our DFT code, r²SCAN+rVV10 single point with Bader charges (60 atoms, 75 k-points, spin-polarised): 5.8 min on 16 vCPUs (Intel Xeon)."]}}